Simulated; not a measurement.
{"material": "amorphous In₈₄Sn₁₁Al₅ oxide", "family": "amorphous oxide semiconductors", "design": {"base": "In", "second": "Sn", "second_percent": 11, "third": "Al", "third_percent": 5, "fourth": null, "fourth_percent": 0}, "nominal_atomic_percent": {"Al": 1.96, "In": 32.88, "O": 60.86, "Sn": 4.31}, "method": "One cell of this glass, which learned potentials quenched from the melt and DFT then relaxed. One cell's values scatter about the glass's. Springs kept the hot anions from pairing. So fast a quench leaves more disorder than a real glass has, and the composition may really crystallise or unmix. VASP then calculated the cells in r²SCAN+rVV10 at one k-point, without spin. A cell counts as relaxed if no force is over 0.15 eV/Å. A learned potential proposes how the ions follow a strain or a field, and directions in which it slides are pinned. That can leave one cell's modulus a fifth too high. The moduli are Voigt's averages, an upper bound. Neighbours are counted within 1.32 times the cation's usual distance to its three nearest anions, and their means are over the cations. The mean bond length averages each kind of bond's median. The formation energy is from the elements' crystals and molecules, whose runs had their own cutoff and k-meshes, with no correction. The electrons' responses are plain r²SCAN's. ε∞ is from our DFT code, by perturbation theory on a 3×3×3 mesh, with the cells as VASP had relaxed them. The ions' part of κ is VASP's, with Born charges from a finite field at one k-point. The spectrum is VASP's, of independent electrons on a 3×3×3 mesh, with the empty bands raised by HSE06's shift. Tauc's line is fitted where α is 30,000 to 200,000 per cm, and no gap is given where it ends well below the cells' lowest transitions. The index is at 633 nm, from our DFT code's ε∞, with that spectrum's dispersion.", "check_against_measurements": {"summary": "Against measurements on dense films and bulk glasses of oxides and oxynitrides, this method's mean error, and its root-mean-square error in a change, were: density 1% low and 5% (45 cases); Young's modulus 18% low and 21% (29 cases); index 1% high and 3% (34 cases); dielectric constant κ 3% low and 37% (76 cases); Tauc gap 13% low and 23% (31 cases, and 1 with no value). Over amorphous materials of all sorts, they were 1% high and 2% for 50 bond lengths, and 1% high and 13% for 53 coordination numbers. No formation energy or thermal conductivity was compared. Those cases had ε∞ from VASP's finite field at one k-point, so the index and κ with our DFT code's ε∞ haven't been compared with measurements.", "properties": {"density": {"bar": "met", "least_change_taken_as_resolved": "12%"}, "Young's modulus": {"bar": "missed, with an error in a change of 21% (23% among films), against a bar of 11% and 64% for predicting no change", "least_change_taken_as_resolved": "26%"}, "refractive index": {"bar": "missed, with an error in a change of 4.1% among films, against a bar of 3.5% and 19% for predicting no change", "least_change_taken_as_resolved": "7%"}, "dielectric constant κ": {"bar": "missed, with an error in a change of 37% (45% among films), against a bar of 15% and 90% for predicting no change", "least_change_taken_as_resolved": "57%"}, "mean bond length": {"bar": "missed, with an error in a change of 2.7% among films, against a bar of 2% and 22% for predicting no change", "least_change_taken_as_resolved": "4%"}, "mean coordination number": {"bar": "missed, with an error in a change of 13% (15% among films), against a bar of 10% and 69% for predicting no change", "least_change_taken_as_resolved": "17%"}}}, "atoms_in_the_cell": {"Al": 2, "In": 32, "O": 59, "Sn": 4}, "density_g_per_cm3": 6.536, "youngs_modulus_gpa": 102.731, "mean_coordination": 5.447, "mean_bond_length_angstrom": 2.124, "formation_energy_ev_per_atom": -1.837, "static_dielectric_constant": 14.857, "refractive_index": 2.147, "bulk_modulus_gpa": 98.097, "shear_modulus_gpa": 38.753, "electronic_dielectric_constant": 4.326, "hse06_gap_between_levels_at_gamma_ev": 2.205, "failures": [], "structure_from_the_learned_potential": {"cubic_cell_side_angstrom": 10.956, "positions_angstrom": {"Al": [[10.468, 8.034, 6.433], [8.982, 1.718, 8.636]], "In": [[7.423, 4.326, 3.74], [7.805, 3.578, 10.936], [10.178, 5.878, 1.92], [5.557, 10.739, 8.831], [2.991, 2.714, 8.861], [4.32, 4.456, 5.872], [5.468, 6.887, 9.059], [10.255, 2.627, 3.04], [7.63, 8.482, 1.186], [7.281, 0.579, 3.185], [2.69, 2.482, 3.062], [4.805, 2.165, 0.471], [8.388, 6.249, 9.728], [4.582, 10.361, 2.482], [3.085, 8.503, 10.3], [7.559, 6.72, 6.296], [2.118, 5.288, 10.757], [9.812, 9.15, 3.63], [1.971, 10.01, 4.975], [0.597, 10.883, 8.565], [8.135, 0.541, 0.315], [6.365, 9.89, 5.805], [5.111, 7.462, 3.792], [8.97, 1.155, 5.737], [1.055, 1.873, 6.026], [0.184, 7.942, 9.892], [4.335, 1.494, 5.727], [2.125, 7.831, 2.474], [0.111, 2.711, 10.943], [1.572, 10.831, 1.188], [10.619, 4.633, 7.976], [2.441, 6.309, 7.461]], "O": [[1.185, 9.832, 10.314], [6.208, 0.848, 1.412], [1.16, 3.629, 3.703], [5.97, 3.847, 1.113], [6.527, 6.992, 0.086], [9.109, 8.25, 10.473], [8.036, 2.337, 4.011], [7.453, 1.899, 9.761], [10.632, 1.223, 4.522], [2.821, 2.754, 6.765], [5.498, 0.223, 4.256], [9.042, 7.759, 5.473], [4.379, 1.248, 9.627], [10.421, 6.08, 9.411], [9.519, 4.601, 3.513], [7.035, 9.919, 10.332], [0.09, 3.807, 6.14], [0.182, 9.143, 5.287], [6.393, 5.913, 2.937], [10.296, 1.222, 7.39], [1.797, 4.666, 8.715], [4.503, 5.887, 7.514], [3.853, 6.476, 2.408], [9.15, 7.653, 2.361], [8.617, 5.312, 0.638], [10.231, 8.89, 8.003], [8.203, 10.422, 4.778], [4.83, 10.818, 6.857], [2.574, 0.987, 4.539], [3.215, 9.377, 1.209], [4.393, 3.12, 4.234], [0.673, 6.57, 3.384], [1.944, 7.827, 8.687], [1.307, 1.656, 9.61], [7.406, 7.588, 8.303], [4.008, 6.337, 10.585], [9.47, 0.171, 9.572], [9.162, 2.311, 1.141], [1.464, 7.214, 0.512], [3.428, 8.889, 3.94], [8.567, 5.202, 7.444], [2.693, 5.689, 5.439], [3.298, 3.534, 10.844], [7.415, 10.46, 7.589], [3.464, 1.07, 1.748], [6.592, 4.892, 5.647], [0.381, 6.48, 6.541], [6.727, 4.816, 9.325], [8.043, 2.288, 7.196], [0.839, 1.726, 1.749], [4.709, 8.833, 9.115], [0.868, 9.599, 2.76], [8.624, 10.344, 2.018], [1.778, 10.951, 6.878], [0.537, 4.513, 0.911], [9.723, 3.211, 9.352], [6.062, 8.891, 2.545], [5.27, 3.018, 7.148], [5.959, 7.883, 5.604]], "Sn": [[5.318, 5.77, 1.169], [8.425, 9.371, 8.904], [6.984, 3.905, 7.521], [0.782, 5.229, 4.859]]}}, "structure_relaxed_by_dft": {"cubic_cell_side_angstrom": 10.935, "positions_angstrom": {"Al": [[10.447, 8.012, 6.427], [8.958, 1.712, 8.609]], "In": [[7.419, 4.322, 3.727], [7.785, 3.57, 10.91], [10.166, 5.875, 1.909], [5.55, 10.734, 8.809], [2.982, 2.713, 8.839], [4.304, 4.444, 5.853], [5.454, 6.886, 9.034], [10.241, 2.615, 3.034], [7.621, 8.462, 1.195], [7.283, 0.578, 3.176], [2.703, 2.496, 3.028], [4.799, 2.157, 0.476], [8.365, 6.245, 9.721], [4.573, 10.337, 2.489], [3.084, 8.48, 10.286], [7.543, 6.704, 6.283], [2.113, 5.275, 10.755], [9.797, 9.133, 3.635], [1.962, 10.006, 4.944], [0.607, 10.858, 8.533], [8.112, 0.54, 0.309], [6.362, 9.87, 5.788], [5.101, 7.431, 3.793], [8.954, 1.146, 5.725], [1.055, 1.881, 5.992], [0.18, 7.93, 9.885], [4.325, 1.485, 5.706], [2.124, 7.81, 2.479], [0.108, 2.699, 10.917], [1.571, 10.807, 1.189], [10.59, 4.622, 7.966], [2.43, 6.29, 7.446]], "O": [[1.179, 9.815, 10.296], [6.2, 0.846, 1.405], [1.165, 3.599, 3.727], [5.96, 3.838, 1.121], [6.508, 6.992, 0.083], [9.089, 8.242, 10.462], [8.033, 2.338, 3.999], [7.419, 1.89, 9.724], [10.614, 1.191, 4.505], [2.811, 2.768, 6.739], [5.501, 0.234, 4.247], [9.023, 7.746, 5.457], [4.373, 1.269, 9.599], [10.395, 6.069, 9.402], [9.52, 4.6, 3.523], [7.009, 9.907, 10.303], [0.064, 3.791, 6.129], [0.202, 9.1, 5.281], [6.394, 5.912, 2.927], [10.276, 1.22, 7.375], [1.793, 4.648, 8.712], [4.495, 5.876, 7.492], [3.835, 6.437, 2.409], [9.141, 7.636, 2.364], [8.589, 5.303, 0.652], [10.216, 8.879, 7.99], [8.202, 10.388, 4.76], [4.826, 10.794, 6.845], [2.581, 0.994, 4.503], [3.214, 9.344, 1.212], [4.396, 3.127, 4.207], [0.673, 6.559, 3.382], [1.94, 7.802, 8.679], [1.305, 1.653, 9.581], [7.394, 7.59, 8.281], [3.995, 6.332, 10.563], [9.455, 0.179, 9.558], [9.134, 2.303, 1.137], [1.435, 7.187, 0.53], [3.435, 8.868, 3.942], [8.543, 5.194, 7.433], [2.67, 5.668, 5.425], [3.283, 3.522, 10.858], [7.427, 10.463, 7.559], [3.458, 1.056, 1.734], [6.569, 4.881, 5.625], [0.367, 6.454, 6.545], [6.698, 4.81, 9.31], [8.029, 2.294, 7.17], [0.832, 1.718, 1.737], [4.695, 8.831, 9.091], [0.867, 9.582, 2.761], [8.618, 10.319, 2.006], [1.789, 0.009, 6.851], [0.529, 4.491, 0.925], [9.687, 3.205, 9.34], [6.047, 8.862, 2.544], [5.25, 2.996, 7.134], [5.947, 7.868, 5.601]], "Sn": [[5.311, 5.761, 1.166], [8.408, 9.361, 8.887], [6.957, 3.898, 7.503], [0.754, 5.215, 4.848]]}}, "run_times": ["r²SCAN response to a field in our DFT code, 4 runs (97 to 100 atoms): 26 to 36 s each on one H100."]}